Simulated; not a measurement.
{"formula": "Ag", "space_group": "P6_3/mmc", "property": "dilute substitutional solute", "of": {"solute": "Sc"}, "method": {"name": "r²SCAN supercell, relaxed in a fixed cell and corrected for its strain", "program": "dft", "known_error": "In pure non-magnetic metals, plain r²SCAN missed 22 measured heats of solution by 0.13 eV on average and up to 0.5, 32 changes of volume by 0.6 Å³ and up to 3.8, with transition metals' the worst, and 18 bindings with a vacancy by 0.07 eV and up to 0.2, and all three heats at saturation were 0.3 to 0.7 eV too high."}, "notes": ["One atom of Sc took the place of one of Ag in a supercell of 48 atoms that repeats every 9.5 Å, and the atoms were relaxed in the fixed cell. Each of two unlike sites was calculated.", "An element's sites are numbered in the order in which the structure lists them."], "values": {"replaces": "Ag", "site": ["Ag", "2a", 0, 0, 0], "heat_of_solution_from_its_element_eV": -0.53, "heat_of_solution_at_saturation_eV": 0.4, "change_of_volume_Å3_per_solute_atom": 3.2}, "structure": {"cell": {"a": 2.9, "c": 9.504}, "sites": [["Ag", "2a", 0, 0, 0], ["Ag", "2c", "1/3", "2/3", 0.25]], "relaxed_in": "r²SCAN", "starting_structure": "a calculated one from the Materials Project"}, "ground_state": {"method": "r²SCAN", "program": "dft", "energy_above_hull_meV_per_atom": 0, "magnetic_order": "none"}, "notes_on_the_results": {"notes": ["Its heat of solution on Ag1 is −0.53 eV, counted from hcp Sc (space group P6_3/mmc, ferromagnetic in r²SCAN, unlike the real metal; the moments lower that metal by about 40 meV per Sc atom), so dissolving it gives off heat. The heat would be −0.52 eV on Ag2. At saturation the heat on Ag1 is 0.40 eV, with a chemical potential, counted from the element at 0 K, of −0.93 eV for Sc, in equilibrium with elemental Ag and solid ScAg₄ from the Materials Project. The higher the heat at saturation, the less dissolves.", "With the Sc on Ag1, relaxing moves the nearest atoms: 12 Ag by 0.02 Å outwards. The Sc stays on the site, and as nearest neighbours has 12 Ag at 2.92 Å. By the cell's stress and the host's bulk modulus, each atom of Sc would swell the crystal by 3.2 Å³, or 19% of a mean atom's volume. The Sc has next to no moment.", "On Ag2 the Sc would change the volume by +3.4 Å³, and has 12 Ag at 2.92 Å.", "No site between the atoms was calculated. Each cell was relaxed again after the Sc had been pushed 0.3 Å off its place, so that no symmetry could hold it. That gained no more than 0.02 eV. A lower form may still have been missed. Zero-point motion and the entropy of vibrations are left out."]}, "run_times": {"this_property": ["Choice of a supercell: 4 s on 16 vCPUs (AMD EPYC).", "r²SCAN single point (4 atoms, 2,592 k-points): 12 s on 4 vCPUs (AMD EPYC).", "r²SCAN single point, 2 runs (4 atoms, 2,592 k-points): 12 s each on 4 vCPUs (AMD EPYC).", "r²SCAN single point, 4 runs (48 atoms): from 32 s (3×3×3 k-mesh, spin-polarised) to 84 s (6×6×6 k-mesh) on 16 vCPUs (AMD EPYC), summing to 3.6 min.", "r²SCAN relaxation in a fixed cell, 6 runs (48 atoms, 3×3×3 k-mesh): from 18 s (3 steps) to 95 s (5 steps) on 16 vCPUs (AMD EPYC), summing to 5.0 min.", "Together these used 2.4 vCPU-hours.", "Its runs, timed or not, include those on the perfect crystal, but not any shared ones behind its elements' energies and its competing phases."]}}